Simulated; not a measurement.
{"formula": "CaPt3O6", "space_group": "Cmmm", "property": "lattice thermal conductivity", "of": {"temperature_K": 300}, "method": {"name": "the phonons' Boltzmann equation with three-phonon, four-phonon and isotope scattering, and wave-like tunnelling between branches, on forces from r²SCAN", "program": "The DFT code, phono3py 4.13 and FourPhonon 1.3, with our own scripts for the force constants", "known_error": "In our test of r²SCAN near 300 K on 44 crystals that are bonded in three dimensions, it lay typically 13% above single crystals' measured values and 50% above polycrystals', and one in ten was off by a factor of 2."}, "notes": ["The conductivity is a mean over directions, for the perfect lattice as it is at 0 K, whether or not that survives to this temperature.", "The force constants were fitted to the forces in 128 randomly displaced supercells, with Born charges found by perturbation theory with r²SCAN.", "The strongest bonds set the cubic forces' share, which says little of a loosely held atom.", "The carriers' medians are weighted by the heat that each mode carries, and that of the free path needn't be the product of the other two. These medians follow whichever modes still carry the heat, so more scattering can raise them.", "Branches are counted from the lowest at each wavevector.", "The phonons' mesh has 910 wavevectors, and a listed mode's share of the heat is that of all its equivalent wavevectors together. The modes nearest Γ also stand for the longer waves that the mesh misses, so their shares, and those of the lowest frequencies, depend on the mesh.", "The grains' walls are taken to scatter every phonon. The values by axis within one grain include tunnelling.", "The crystal is taken as perfectly ordered, and any mixing of its elements on one kind of site, as in a solid solution, would usually lower the conductivity, and greatly if their masses differ widely.", "An element's sites are numbered in the order in which the structure lists them.", "Wavevectors q are in the reciprocal axes of the conventional cell.", "The values leave out spin–orbit coupling."], "caution": "The crystal's structure or ground state is in some doubt; see the notes after the results.", "values": {"conductivity_W_per_m_K": 44, "conductivity_by_axis_W_per_m_K": {"a": 43, "b": 36, "c": 52}, "isotopically_pure_conductivity_W_per_m_K": 44, "conductivity_in_100_nm_grains_W_per_m_K": 18, "conductivity_by_axis_within_one_100_nm_grain_W_per_m_K": {"a": 17, "b": 13, "c": 24}, "frequency_below_which_heat_is_carried_in_100_nm_grains_cm-1": {"50%": 109, "90%": 228}, "percent_of_heat_by_the_lowest_three_branches_in_100_nm_grains": 57, "lattice_thermal_diffusivity_mm2_per_s": 17, "isochoric_heat_capacity_MJ_per_m3_K": 2.57, "heat_carriers": {"median_free_path_nm": 170, "median_speed_km_per_s": 2.9, "median_lifetime_ps": 46, "percent_of_heat_capacity_that_carries_half_the_heat": 1.7}, "frequency_below_which_heat_is_carried_cm-1": {"50%": 74, "90%": 168}, "percent_of_heat_by_frequency_cm-1": {"0 to 25": 8, "25 to 50": 24, "50 to 75": 19, "75 to 100": 17, "100 to 125": 12, "125 to 150": 8, "150 to 175": 4, "175 to 200": 2, "200 to 225": 2, "over 225": 5}, "percent_of_heat_by_branch": {"1": 30, "2": 21, "3": 25, "4": 5, "5": 4, "6": 2, "7 to 30": 12}, "modes_that_carry_the_most_heat": [{"branch": 3, "at": "q = (0, 0, 1/13)", "equivalent_wavevectors": 2, "frequency_cm-1": 42, "speed_km_per_s": 5.1, "lifetime_ps": 240, "percent_of_heat": 2.4}, {"branch": 1, "at": "q = (1/7, 1/5, 1/13)", "equivalent_wavevectors": 8, "frequency_cm-1": 32, "speed_km_per_s": 2.8, "lifetime_ps": 260, "percent_of_heat": 2.0}, {"branch": 3, "at": "q = (0, 1/5, 0)", "equivalent_wavevectors": 2, "frequency_cm-1": 37, "speed_km_per_s": 5.7, "lifetime_ps": 200, "percent_of_heat": 1.9}, {"branch": 3, "at": "q = (1/7, 1/5, 1/13)", "equivalent_wavevectors": 8, "frequency_cm-1": 65, "speed_km_per_s": 5.3, "lifetime_ps": 66, "percent_of_heat": 1.9}, {"branch": 3, "at": "q = (1/7, 0, 1/13)", "equivalent_wavevectors": 4, "frequency_cm-1": 53, "speed_km_per_s": 5.0, "lifetime_ps": 120, "percent_of_heat": 1.7}, {"branch": 1, "at": "q = (1/7, 1/5, 0)", "equivalent_wavevectors": 4, "frequency_cm-1": 21, "speed_km_per_s": 2.4, "lifetime_ps": 540, "percent_of_heat": 1.6}, {"branch": 2, "at": "q = (0, 0, 1/13)", "equivalent_wavevectors": 2, "frequency_cm-1": 18, "speed_km_per_s": 2.3, "lifetime_ps": 760, "percent_of_heat": 1.5}, {"branch": 3, "at": "q = (0, 1/5, 1/13)", "equivalent_wavevectors": 4, "frequency_cm-1": 53, "speed_km_per_s": 5.1, "lifetime_ps": 100, "percent_of_heat": 1.5}], "heat_capacity_weighted_anharmonic_linewidth_percent_of_frequency": 0.57, "cubic_forces_at_classical_thermal_displacements_percent_of_harmonic": 13, "four_phonon_percent_of_heat_carrying_phonons_scattering": 5, "tunnelling_percent_of_conductivity": 0}, "structure": {"cell": {"a": 7.228, "b": 10.181, "c": 3.228}, "sites": [["Ca", "2a", 0, 0, 0], ["Pt", "2b", 0.5, 0, 0], ["Pt", "4f", 0.25, 0.25, 0.5], ["O", "4j", 0, 0.1625, 0.5], ["O", "8p", 0.2059, 0.3699, 0]], "relaxed_in": "r²SCAN", "starting_structure": "a calculated one, made by putting other elements into a structure from the Materials Project or the Crystallography Open Database and relaxing it with the learned potential PET-OMat"}, "ground_state": {"method": "r²SCAN", "program": "dft", "energy_above_hull_meV_per_atom": 0, "magnetic_order": "none"}, "notes_on_the_results": {"notes": ["The conductivity would be 5% higher without four-phonon scattering, and unchanged in the relaxation-time approximation.", "Our own correction for the longest sound waves, which phono3py's mesh samples poorly, gives 11% of the conductivity.", "By the fitted force constants, the lowest optical mode at Γ is 122 cm⁻¹, moving the atoms mostly along c, with 92% of its kinetic energy on Pt (92% on Pt2); and the lowest mode of the waves that double the cell, at q = (1/2, 1/2, 0), is 63 cm⁻¹, moving the atoms mostly along c, with 73% of its kinetic energy on Pt (73% on Pt2) and 17% on O. A mode can be low because its atoms are heavy, so these shares needn't show which atom is held most loosely.", "A separate calculation of its harmonic spectrum, by frozen waves, found no imaginary mode at its own wavevectors.", "The remaining notes are on the crystal's structure and ground state.", "In r²SCAN, a gap as narrow as this crystal's is often half the real one, or less."]}, "run_times": {"this_property": ["Drawing of randomly displaced supercells: 1 s on 4 vCPUs (AMD EPYC).", "r²SCAN single point, 132 runs: from 12 s (30 atoms, 48 k-points) to 45 s (50 atoms, 48 k-points) on 16 vCPUs (AMD EPYC), summing to 48 min.", "r²SCAN DFPT permittivity and Born charges with their ground state (10 atoms, 300 k-points, 684-point k-mesh for the density and further k-points of its own for the field's response): 53 s on 16 vCPUs (AMD EPYC).", "phono3py and FourPhonon, phonon Boltzmann transport with three-phonon scattering and randomly sampled four-phonon processes, after a fit of force constants to given forces (10 atoms, 910 three-phonon q-points): 2.8 min on 16 vCPUs (AMD EPYC).", "Together these used 14 vCPU-hours."]}}